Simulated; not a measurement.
{"formula": "AgAlS2", "space_group": "I-42d", "property": "phonon spectrum", "method": {"name": "harmonic phonons by finite displacements in r²SCAN", "program": "The DFT code for the forces and phonopy 4.13 for the interpolation, with our own scripts for the force constants and sums", "known_error": "In our tests of r²SCAN on insulators without moments, the highest optical frequency at Γ, without any longitudinal shift, was typically 1.3% from the measured one (91 crystals) and the entropy at 298 K 1.2% (62), with nine in ten within about 6 and 4%, but one soft polar mode was 30% too low."}, "notes": ["The force constants are from frozen waves at 4 distinct wavevectors, on a superlattice that is at least 11 Å across.", "The LO–TO splitting is from Born charges and ε∞ found by perturbation theory with r²SCAN.", "The optical frequencies at Γ are without the shift of the longitudinal modes.", "The sums over the modes are given whether or not the crystal survives to each temperature, and leave out anharmonicity and thermal expansion.", "An instability between the calculated wavevectors could be missed, as could a weak one to a uniform strain.", "The Debye temperature is that of a Debye spectrum with the same mean frequency, and can lie far from the usual one, which rests on the sound waves.", "The dispersion's lines are in the reciprocal axes of the conventional cell, and run from Γ up to the wave that doubles the primitive cell. A point with * is interpolated, which is least sure for the lowest branches, and can make a real mode imaginary. At ζ = 0 the longitudinal modes have their shift for that direction.", "Wavevectors q are in the reciprocal axes of the conventional cell.", "The remaining notes are on the crystal's structure and ground state.", "r²SCAN puts Cu's and Ag's filled d levels too high, so such a compound's gap is typically 0.6 to 1.1 eV too narrow, and can close."], "structure": {"cell": {"a": 5.73, "c": 10.345}, "sites": [["Ag", "4a", 0, 0, 0], ["Al", "4b", 0, 0, 0.5], ["S", "8d", 0.2952, 0.25, 0.125]], "relaxed_in": "r²SCAN", "starting_structure": "a calculated one from the Open Quantum Materials Database"}, "values": {"has_imaginary_modes": false, "highest_frequency_cm-1": 492, "optical_frequencies_at_gamma_cm-1": [37, 37, 56, 76, 115, 115, 215, 215, 218, 218, 226, 241, 249, 293, 379, 415, 426, 426, 440, 441, 441], "highest_longitudinal_frequency_at_gamma_cm-1": 492, "frequencies_at_zone_boundary_cm-1": {"q = (1/2, 0, 1/2)": [35, 40, 50, 58, 64, 72, 110, 132, 162, 181, 191, 196, 211, 233, 241, 252, 300, 350, 420, 434, 440, 442, 460, 469], "q = (0, 0, 1)": [36, 36, 51, 51, 57, 57, 134, 134, 184, 184, 198, 198, 212, 212, 229, 229, 324, 324, 438, 438, 444, 444, 466, 466], "q = (1/2, 1/2, 0)": [40, 40, 49, 49, 54, 54, 125, 125, 170, 170, 200, 200, 217, 217, 245, 245, 330, 330, 438, 438, 439, 439, 455, 455]}, "dispersion_cm-1": {"(ζ, 0, 0)": {"ζ = 0": [0, 0, 0, 37, 37, 56, 76, 115, 118, 215, 215, 218, 224, 226, 241, 249, 293, 379, 415, 426, 431, 440, 441, 491], "ζ = 1/4*": [28, 33, 40, 47, 56, 65, 92, 119, 120, 195, 204, 210, 221, 236, 242, 252, 294, 368, 415, 431, 436, 439, 446, 485], "ζ = 1/2*": [38, 45, 48, 56, 65, 73, 120, 131, 145, 174, 192, 203, 218, 235, 241, 248, 302, 347, 422, 435, 440, 445, 452, 471], "ζ = 3/4*": [39, 45, 51, 53, 59, 64, 128, 136, 169, 182, 192, 203, 211, 220, 237, 237, 316, 330, 437, 439, 441, 452, 458, 460], "ζ = 1": [36, 36, 51, 51, 57, 57, 134, 134, 184, 184, 198, 198, 212, 212, 229, 229, 324, 324, 438, 438, 444, 444, 466, 466]}, "(ζ, ζ, 0)": {"ζ = 0": [0, 0, 0, 37, 37, 56, 76, 115, 118, 215, 215, 218, 224, 226, 241, 249, 293, 379, 415, 426, 431, 440, 441, 491], "ζ = 1/8*": [23, 24, 38, 41, 49, 58, 85, 117, 118, 207, 209, 213, 213, 239, 241, 251, 293, 373, 415, 432, 432, 439, 441, 488], "ζ = 1/4*": [35, 38, 43, 43, 63, 72, 108, 120, 130, 193, 197, 202, 210, 239, 245, 253, 299, 361, 419, 434, 439, 440, 444, 479], "ζ = 3/8*": [41, 42, 43, 47, 60, 64, 123, 124, 154, 179, 198, 201, 204, 230, 244, 250, 312, 347, 429, 437, 439, 441, 449, 465], "ζ = 1/2": [40, 40, 49, 49, 54, 54, 125, 125, 170, 170, 200, 200, 217, 217, 245, 245, 330, 330, 438, 438, 439, 439, 455, 455]}, "(0, 0, ζ)": {"ζ = 0": [0, 0, 0, 37, 37, 56, 77, 115, 115, 215, 215, 218, 218, 241, 244, 249, 293, 379, 415, 426, 426, 441, 441, 492], "ζ = 1/4*": [16, 16, 35, 40, 40, 55, 85, 116, 116, 213, 213, 217, 217, 239, 241, 245, 296, 369, 424, 428, 428, 441, 441, 490], "ζ = 1/2*": [28, 28, 47, 47, 48, 54, 114, 122, 122, 209, 209, 215, 215, 233, 235, 235, 303, 352, 434, 434, 440, 441, 441, 485], "ζ = 3/4*": [34, 34, 51, 52, 55, 55, 129, 129, 151, 201, 201, 212, 213, 213, 231, 231, 313, 337, 437, 437, 443, 443, 454, 477], "ζ = 1": [36, 36, 51, 51, 57, 57, 134, 134, 184, 184, 198, 198, 212, 212, 229, 229, 324, 324, 438, 438, 444, 444, 466, 466]}}, "density_of_states": {"bin_width_cm-1": 25, "percent_of_modes": [0, 13, 12, 0, 5, 5, 3, 7, 10, 9, 2, 1, 3, 3, 1, 0, 2, 16, 6, 1]}, "mean_frequency_cm-1": 230, "mean_frequency_by_element_cm-1": {"Ag": 68, "Al": 328, "S": 263}, "debye_temperature_of_the_mean_frequency_K": 442, "widest_gap_cm-1": 40, "branch_groups": [{"branches": 16, "range_cm-1": [0, 253], "kinetic_energy_percent": {"S": 48, "Ag": 37, "Al": 15}}, {"branches": 2, "range_cm-1": [293, 379], "kinetic_energy_percent": {"S": 90}}, {"branches": 6, "range_cm-1": [415, 492], "kinetic_energy_percent": {"Al": 57, "S": 43}}], "zero_point_energy_meV_per_atom": 42.8, "vibrational_free_energy_meV_per_atom": {"50 K": 42, "100 K": 37, "200 K": 19, "298 K": -9, "600 K": -134, "1000 K": -359}, "vibrational_entropy_J_per_K_mol_atoms": {"50 K": 5.2, "100 K": 11.9, "200 K": 23.0, "298 K": 31.2, "600 K": 47.4, "1000 K": 59.9}, "isochoric_heat_capacity_J_per_K_mol_atoms": {"50 K": 7.0, "100 K": 12.6, "200 K": 19.2, "298 K": 21.9, "600 K": 24.1, "1000 K": 24.6}, "isochoric_specific_heat_at_298_K_J_per_g_K": 0.44, "mean_on_site_force_constant_N_per_m": {"Ag": 45, "Al": 203, "S": 156}, "rms_displacement_along_one_axis_at_298_K_Å": {"Ag": 0.165, "Al": 0.101, "S": 0.111}, "rms_displacement_along_one_axis_at_0_K_Å": {"Ag": 0.055, "Al": 0.052, "S": 0.053}, "rms_displacement_by_axis_at_298_K_Å": {"Ag": {"c": 0.177, "perpendicular to c": 0.159}, "Al": {"c": 0.101, "perpendicular to c": 0.101}, "S": {"c": 0.118, "perpendicular to c": 0.107}}}, "ground_state": {"method": "r²SCAN", "program": "dft", "energy_above_hull_meV_per_atom": 0, "magnetic_order": "none"}, "notes_on_the_results": {"notes": ["The zone's boundary is listed only where a wave doubles the cell. The softest mode there has 78% of its kinetic energy on Ag and 17% on S. Ag moves furthest.", "The remaining notes are on the crystal's structure and ground state.", "The crystal's relaxation began in space group Cc with 8 atoms in the primitive cell, and ended within 0.03 Å of the higher symmetry of space group I-42d."]}, "run_times": {"this_property": ["r²SCAN single point, 9 runs (8 atoms, 128 k-points): 10 to 19 s each on 4 vCPUs (AMD EPYC), summing to 2.5 min.", "r²SCAN single point, 22 runs (16 atoms, 64 k-points): 10 to 19 s each on 16 vCPUs (AMD EPYC), summing to 4.9 min.", "r²SCAN DFPT permittivity and Born charges with their ground state (8 atoms, 100 k-points, further k-points of its own for the field's response): 32 s on 16 vCPUs (AMD EPYC).", "phonopy, phonon spectrum and thermal properties from given force constants (8 atoms): 2 s on 4 vCPUs (Intel Xeon).", "phonopy, phonon density of states from given force constants (8 atoms): 2 s on 4 vCPUs (Intel Xeon).", "phonopy, phonon dispersion from given force constants (8 atoms): 1 s on 4 vCPUs (Intel Xeon).", "Together these used 98 vCPU-minutes."]}}